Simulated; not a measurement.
{"formula": "InGaS3", "space_group": "Cmc2_1", "property": "Seebeck coefficient against doping and temperature", "of": {"carriers": "holes"}, "method": {"name": "Boltzmann equation at a constant relaxation time, on r²SCAN's bands with spin–orbit coupling and without rVV10", "program": "The DFT code and BoltzTraP2 26.3.1", "known_error": "In our only tests with gaps over 1 eV in r²SCAN, on three oxides and TiCoSb, whose gaps reach 2.2 eV, it fell short of all 14 measured coefficients, typically by a third. Our checks add no k-points between the lines that a note describes, so a value can occasionally be off by several times what they show, above all where many bands cross near an edge, as in a supercell."}, "notes": ["Each mass is that of one parabolic band with as many holes and the same conductivity or Seebeck coefficient.", "The values without an axis are for grains of all orientations side by side.", "While one sign of carrier conducts, the coefficient depends on how the relaxation time changes with energy, and not on its length. The second set of values has scattering in proportion to the density of states, which in doped crystals missed measurements by more, nearly always falling short, and sometimes had the wrong sign.", "Doping only moves the Fermi level in the static crystal's bands, which is crude at 10²¹ per cm³. Phonon drag and polarons are left out, and whether the crystal can be so doped or so heated isn't calculated.", "The remaining notes are on the crystal's structure and ground state.", "The gap in r²SCAN+rVV10 is typically 20 to 30% too narrow, by our tests."], "caution": "Some of these results are doubtful; see the notes after them.", "structure": {"cell": {"a": 3.763, "b": 19.235, "c": 6.157}, "sites": [["In", "4a", 0, 0.1667, 0], ["Ga", "4a", 0, 0.3856, 0.0555], ["S", "4a", 0, 0.0646, 0.7064], ["S", "4a", 0, 0.2797, 0.2402], ["S", "4a", 0, 0.3969, 0.6948]], "relaxed_in": "r²SCAN+rVV10", "starting_structure": "a calculated one from the Materials Project"}, "values": {"net_doping_per_cm3": [1e+18, 1e+19, 1e+20, 1e+21], "seebeck_coefficient_microvolt_per_K": {"300 K": [659, 461, 268, 102], "600 K": [749, 551, 354, 167], "900 K": [798, 600, 402, 210]}, "seebeck_coefficient_with_scattering_by_density_of_states_microvolt_per_K": {"300 K": [585, 388, 201, 60], "600 K": [689, 491, 295, 117], "900 K": [746, 548, 351, 163]}, "seebeck_coefficient_by_axis_microvolt_per_K": {"a": {"300 K": [659, 461, 268, 98], "600 K": [754, 556, 359, 176], "900 K": [811, 612, 415, 224]}, "b": {"300 K": [660, 462, 270, 105], "600 K": [747, 549, 352, 163], "900 K": [792, 593, 395, 201]}, "c": {"300 K": [654, 456, 263, 94], "600 K": [744, 545, 348, 163], "900 K": [798, 600, 402, 212]}}, "conductivity_over_relaxation_time_1e18_per_ohm_m_s": {"300 K": [0.028, 0.27, 2.7, 22], "600 K": [0.021, 0.21, 2.1, 18], "900 K": [0.017, 0.17, 1.7, 15]}, "conductivity_over_relaxation_time_by_axis_1e18_per_ohm_m_s": {"a": {"300 K": [0.025, 0.25, 2.4, 20], "600 K": [0.019, 0.19, 1.9, 17], "900 K": [0.016, 0.16, 1.6, 15]}, "b": {"300 K": [0.047, 0.47, 4.6, 38], "600 K": [0.036, 0.36, 3.5, 31], "900 K": [0.028, 0.28, 2.8, 26]}, "c": {"300 K": [0.011, 0.11, 1.1, 8.4], "600 K": [0.008, 0.08, 0.78, 6.8], "900 K": [0.0063, 0.063, 0.63, 5.7]}}, "fermi_level_below_the_valence_band_top_eV": {"300 K": [-0.13, -0.07, -0.01, 0.08], "600 K": [-0.33, -0.21, -0.09, 0.05], "900 K": [-0.55, -0.37, -0.19, 0.01]}, "conductivity_mass_in_electron_masses": {"300 K": [1.0, 1.0, 1.1, 1.3], "600 K": [1.3, 1.3, 1.4, 1.5], "900 K": [1.7, 1.7, 1.7, 1.8]}, "seebeck_mass_in_electron_masses": {"300 K": [3.6, 3.6, 3.7, 3.7], "600 K": [3.6, 3.6, 3.6, 3.6], "900 K": [3.5, 3.5, 3.5, 3.5]}, "highest_power_factor_over_relaxation_time_1e10_W_per_m_K2_s": {"300 K": 26, "600 K": 51, "900 K": 68}, "doping_at_that_power_factor_per_cm3": {"300 K": 4e+20, "600 K": 1e+21, "900 K": 1e+21}, "seebeck_coefficient_at_that_power_factor_microvolt_per_K": {"300 K": 154, "600 K": 170, "900 K": 210}, "gap_of_these_bands_eV": 2.27}, "ground_state": {"method": "r²SCAN+rVV10", "program": "dft", "energy_above_hull_meV_per_atom": 0, "magnetic_order": "none"}, "notes_on_the_results": {"notes": ["The bands have a gap of 2.27 eV, against a gap of 2.28 eV without spin–orbit coupling.", "Within 0.3 eV of their top, the valence bands have maxima at a point near k = (0.16, 0.45, 0) (4 valleys), at the zone-boundary point k = (0, 0, 0.5) (one valley, 0.11 eV lower), at a point near k = (0, 0, 0.27) (2 valleys, 0.19 eV lower), at a point near k = (0.32, 0.99, 0) (2 valleys, 0.21 eV lower) and further off at other points. Here k is in the reciprocal axes of the conventional cell. Valleys with a barrier of under 15 meV between them count as one. Where two bands cross, the interpolation can make the crossing look like a valley.", "The sums count the calculated bands' states within 1.2 eV of the band edges, with BoltzTraP2's limit on the Fermi function's argument (fd._FD_XMAX) set to 60. For the second set, our script finds the mean squared velocity at each energy in bins of 0.005 meV, on up to eight randomly shifted k-meshes.", "BoltzTraP2 interpolated the bands from 815 k-points that symmetry leaves distinct, and misses further points near the edges by about 2 meV. The crystal's lattice planes lie up to 9.6 Å apart, so each k-point near a band edge was put on a line of 16 across the zone, at right angles to those planes. As a check, the sums were repeated with lines of half as many, and with a Fourier series that is smoother from one line to the next, each time with other random shifts. That changes the given tables of Seebeck coefficients and conductivities by 3% or less, with a coefficient's size taken as at least 86 μV/K and at most 500.", "The highest power factor is sought among the dopings of 10¹⁷ to 10²¹ per cm³ that give the coefficient the carriers' own sign, and leave the Fermi level within 0.5 eV of the gap. At 900 K it is still rising at one of those limits."]}, "run_times": {"this_property": ["r²SCAN single point, 2 runs (10 atoms): 9 s (40 k-points) and 22 s (200 k-points) on 4 vCPUs (AMD EPYC).", "r²SCAN single point with band energies, 2 runs (10 atoms, 40 k-points): 12 s (bands at 14 k-points) and 25 s (bands at 63 k-points) on 4 vCPUs (AMD EPYC).", "r²SCAN+SOC single point with band energies, 7 runs (10 atoms, 40 k-points): from 12 s (bands at 12 k-points) to 2.4 min (bands at 199 k-points) on 16 vCPUs, summing to 8.1 min.", "BoltzTraP2, band interpolation and Boltzmann transport, 3 runs (10 atoms, 24 bands): from 47 s to 94 s (both of those: 815 irreducible k-points) on 4 vCPUs (Intel Xeon), summing to 3.7 min.", "BoltzTraP2, band interpolation and search for valleys (10 atoms, 24 bands, 226 irreducible k-points): 18 s on 4 vCPUs (AMD EPYC).", "Together these used 2.5 vCPU-hours."]}}